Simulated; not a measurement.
{"formula": "Co5Al4Si", "space_group": "P4/mmm", "property": "surface energy and work function", "of": {"face": "(0 0 1)", "termination": "half a plane of Si, with Co at 1.30 Å beneath it as cut"}, "method": {"name": "r²SCAN on a slab", "program": "dft", "known_error": "In our r²SCAN tests on four faces of Fe and Ni, work functions were 0.25 to 1.0 eV too low, and Fe's mean surface energy matched measurement; other magnets' are untested."}, "notes": ["The slab was started in the crystal's magnetic order, and no other was tried at the face.", "The surface stress is rough: in our test on one face of a metal, it went from 0.8 to 1.9 N/m with the mesh and the thickness.", "The moments are sizes, for each element's outermost atoms, however deep those lie. Each is within a sphere whose radius is about 0.4 of its atom's shortest bond, so a change in that bond at the face changes the value by that alone.", "The cut leaves half of one plane on each side, and a face that ends in a whole plane can have very different values.", "The cut breaks 50.8 Co–Si (2.37 Å), 12.7 Al–Si (2.80 Å) and 12.7 Co–Co (2.60 Å) bonds per nm², for the two new faces together.", "The slab is bare and stoichiometric. A learned potential (PET-OMat) chose its cut and starting positions, from which r²SCAN relaxed it. A reconstruction may have been missed, and no other thickness was tried.", "The remaining notes are on the crystal's structure and ground state.", "r²SCAN puts the magnetic metals Cr, Fe and Co too low in energy beside many of their compounds, so one that has been made can seem unstable, most of all where that element is among its competing phases.", "r²SCAN can give a metal moments that are too large, or that the real one lacks, and can choose the wrong order."], "caution": "The crystal's structure or ground state is in some doubt; see the notes after the results.", "values": {"surface_energy_J_per_m2": 2.56, "work_function_eV": 4.71, "tensile_surface_stress_averaged_over_directions_N_per_m": 2.0, "outer_atoms_move_out_from_slab_middle_A": {"Si": -0.3}, "moment_within_spheres_of_topmost_atoms_μB": {"Co": 0.09}, "their_moment_within_spheres_in_the_crystal_μB": {"Co": 0.73}}, "structure": {"cell": {"a": 2.806, "c": 14.143}, "sites": [["Co", "1a", 0, 0, 0], ["Co", "2g", 0, 0, 0.202], ["Co", "2g", 0, 0, 0.4081], ["Al", "2h", 0.5, 0.5, 0.1015], ["Al", "2h", 0.5, 0.5, 0.3022], ["Si", "1d", 0.5, 0.5, 0.5]], "relaxed_in": "r²SCAN", "starting_structure": "a calculated one from the Alexandria database", "slab": {"atoms": 20, "thickness_A": 14.1, "surface_cell": {"a": 3.97, "b": 3.97, "gamma": 90.0}}}, "ground_state": {"method": "r²SCAN", "program": "dft", "energy_above_hull_meV_per_atom": 15, "magnetic_order": "ferromagnetic", "kind_of_order_is_decided_in_this_method": false}, "notes_on_the_results": {"notes": ["Another cut of this face gives 2.58 J/m², as the mean of its two sides.", "The remaining notes are on the crystal's structure and ground state.", "The magnetic order is undecided, since the lowest states are too close to rank with confidence."]}, "run_times": {"this_property": ["The learned potential PET-OMat, first guess at the structure, which DFT may not use (10 atoms): 9 s on 4 vCPUs (Intel Xeon).", "The learned potential PET-OMat, screening and relaxations of candidate slabs, 3 runs (at most 96 atoms): from 38 s (1 face) to 1.9 min (15 faces) on 16 vCPUs (AMD EPYC), summing to 3.4 min.", "r²SCAN relaxation in a fixed cell, 3 runs (spin-polarised, cell with vacuum): from 15 s (10 atoms, 169 k-points, 5 steps) to 5.3 min (60 atoms, 30 k-points, 5 steps) on 16 vCPUs, summing to 9.3 min.", "r²SCAN relaxation in a fixed cell, 2 runs (20 atoms, 100 k-points, spin-polarised, cell with vacuum, 4 steps): 1.8 min each on 4 vCPUs (Intel Xeon 6975P-C).", "r²SCAN single point (60 atoms, 56 k-points, spin-polarised, cell with vacuum): 10 s on one H100 GPU.", "r²SCAN single point, 4 runs (spin-polarised): from 82 s (20 atoms, 980 k-points) to 3.4 min (10 atoms, 1,848 k-points) on 4 vCPUs (Intel Xeon), summing to 8.0 min.", "r²SCAN single point, 3 runs (spin-polarised): from 30 s (10 atoms, 2,000 k-points) to 86 s (40 atoms, 80 k-points, cell with vacuum) on 16 vCPUs, summing to 2.7 min.", "Together these used 4.9 vCPU-hours and 10 s of an H100.", "These runs were for 4 cuts of its faces together."]}}